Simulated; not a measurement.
{"title": "Electromigration: the electrons' wind on Os as it jumps into a vacancy of Os2Al3", "method": "Plane-wave PAW DFT, at 570 eV with a Fermi–Dirac smearing of 0.1 eV and no spin–orbit coupling, in a cell of 125 sites at the cold lattice. r²SCAN relaxed this named jump's ends, from shaken starts, and its path, by a nudged elastic band of five images that also tried three routes to the side, and searched its start and top for lower electronic states. Other routes through the crystal weren't searched here. On a spline through that band, and with no further relaxation, 13 images (half of them by symmetry) gave self-consistent Hamiltonians on 4×4×4 k-points, which the program projected on s, p and d orbitals on 2×2×2. The highest energy is that of a parabola through the top three. The wind is from our own script, and not from that program. It sets each Hamiltonian into the infinite crystal, solves for the scattered waves at the Fermi level (broadened by 0.06 eV) to all orders, fills them as a current would with one relaxation time for all, and sums their work on the atom and its yielding neighbours. Between images it interpolates the Hamiltonians by a cubic, and takes more points of that wherever the force peaks. PBEsol, RPBE and LAK take the same path, scaled to each one's own volume of the crystal, and start from the same spin state. This is a jump in the bulk, whereas atoms in a thin line mostly move along its boundaries and faces. LAK's energies aren't given.", "our tests": "From cells of 64 sites to ones of 108 or 125, r²SCAN's K changed by 1 to 11% for the own atoms of Al, Cu and Mo, by 9 µΩ·cm (over half of a value near zero) for Rh's, and by 40% for Ni in NiAl. From about 100 sites to twice as many, it changed by 7% for that jump and by 4% for one of Al in CuAl2. Twice as many images changed it by 2% or less for Mn in Cu and Nb in Al3Nb, by 3 and 12 µΩ·cm (17% and nearly all, of values near zero) for Ir in IrAl and Rh in RhSi, and by 6 to 48% for Co in Cu, Rh, Ir, W and Co2Si, whose electronic state seems to switch on the way. A band of 11 images changed it by at most 5% in five crooked jumps, and twice the broadening raised Mo's by 11%. On unrelaxed jumps in PBEsol, a rough second route through the program's own linear response gave the force at the top within about 15% in Cu and Al and 35% in Mo. The single relaxation time is untested, and matters most where electrons and holes nearly cancel.", "lab check": "This method missed its lab check. Against 14 firmly measured effective charges times resistivities, nearly all in noble or simple metals, the main method had the wrong sign in 1 (sodium, whose cold cell distorted), and erred by a factor of 1.7 on average, with a wrong sign counted as tenfold. Against 14 less certain ones it had the wrong sign in 4, and the factor was 3.3. In transition metals its sign was wrong in 3 of 4. Most measurements include the direct force, and laboratories differ severalfold. We found none for Ru, Mo, Rh, Ir, W or a compound.", "host": {"formula": "Os2Al3", "structure": "Os2Al3 type", "space group": "I4/mmm (139)", "a, b and c in r²SCAN, Å": [3.105, 3.105, 14.18]}, "jump": {"sites": "from the Os site to another", "length, Å": 3.11, "in units of a, b and c": [0.0, -1.0, 0.0], "its path, in r²SCAN": "With its copies this jump leads only within layers."}, "result": {"about": "K is the current's work over the whole jump, divided by the jump's length, the charge e and the current density. It's negative where the atom is pushed along the electrons' flow, towards the anode, and K over the metal's resistivity is the wind's part of this jump's effective charge Z*. The field's direct force isn't in it. An element's measured Z* combines all the jumps that carry it through the crystal, and a solute's also has the flow of vacancies around it.", "the wind's coefficient K, in µΩ·cm, for a current along the jump": {"r²SCAN": -518, "PBEsol": -482, "RPBE": -501, "LAK": -551}, "K with the Fermi level 0.05 eV lower and higher, in r²SCAN": [-493, -555], "direction": "As calculated, with the current along the jump, the wind pushes it along the electrons' flow in each method, and their range is 13% of their mean. K's real sign may be the opposite, since this method often had the wrong sign against the few, uncertain measurements in transition metals.", "the size of its mean force at 10 MA/cm², in r²SCAN, eV/µm": 0.52, "the highest energy over the start, with no current, eV": {"r²SCAN": 3.45, "PBEsol": 3.43, "RPBE": 3.19}, "rates": {"about": "The common logarithm of (kT/h) exp(−E/kT), per second, for this jump once the vacancy is there, with the highest energy as E. The prefactor is assumed, so it may be a power of ten or two off. In our tests, larger cells changed such barriers by up to 7%, or by up to about 2.5 powers of ten at 105 °C.", "105 °C": {"r²SCAN": -33.1, "PBEsol": -32.8, "RPBE": -29.6}, "400 °C": {"r²SCAN": -12.7, "PBEsol": -12.5, "RPBE": -10.7}}}, "along the path, in r²SCAN": {"the atom's progress along the jump at each image, Å": [0.01, 0.13, 0.32, 0.59, 0.91, 1.23, 1.55, 1.87, 2.2, 2.52, 2.79, 2.97, 3.1], "energy at each image, eV": [0.0, 0.14, 0.59, 1.44, 2.54, 3.27, 3.45, 3.27, 2.54, 1.44, 0.59, 0.14, 0.0], "K in each stretch between images, µΩ·cm": [539, 98, -236, -639, -1055, -875, -872, -1058, -637, -236, 98, 544], "its nearest atoms in r²SCAN, Å": {"at the start": ["2 Al at 2.51", "2 Al at 2.54", "2 Al at 2.67", "2 Al at 2.68", "1 Al at 2.83", "1 Os at 2.99"], "at the top": ["2 Al at 2.36", "2 Al at 2.45"]}, "the whole defect's resistivity, µΩ·cm per at.%": {"by our script, with Ziman's formula, along the jump": {"at the start": 34.1, "at the middle image": 60.2}}}, "series": ["The electrons' wind on the host atoms in conductors for wiring"], "structures, in r²SCAN": {"crystal": {"primitive vectors, Å": [[0.0, -3.1052, 0.0], [-3.1052, 0.0, 0.0], [1.5526, -1.5526, -7.09]], "atoms, Å": ["Al 0 0 0", "Al -1.5526 -1.5526 -4.3136", "Al 0 -3.1052 -2.7764", "Os -1.5526 -1.5526 -1.513", "Os 0 -3.1052 -5.5769"], "supercell, in primitive vectors": [[2, -2, 1], [-2, -3, -1], [3, 2, -1]]}, "the jump's two sites, Å": [[-1.5526, -1.5526, -1.513], [-1.5526, -4.6578, -1.513]], "the atom and its nearest at the start, from its first site": ["Os 0 -0.006 0.031", "Al -1.486 -1.62 -1.187", "Al 1.486 -1.62 -1.187", "Al -1.543 1.547 -1.263", "Al 1.543 1.547 -1.262", "Al -1.581 -1.525 1.548", "Al 1.581 -1.525 1.548", "Al -1.576 1.557 1.525", "Al 1.576 1.557 1.525", "Al 0 -0.035 -2.794", "Os 0 -0.008 3.02", "Os -3.088 -0.018 -0.003", "Os 3.088 -0.018 -0.002", "Os 0 3.105 0.009", "Al 3.073 -0.033 -2.778", "Al -3.073 -0.033 -2.778", "Al 0 3.105 -2.801", "Al -0.001 -3.106 -2.956", "Os 0 3.104 3.022"], "the atom and its nearest at the top, from its first site": ["Os 0 -1.552 -0.02", "Al -1.828 -1.552 -1.507", "Al 1.827 -1.553 -1.506", "Al -1.773 -1.553 1.672", "Al 1.773 -1.552 1.672", "Al 0 -0.127 -2.876", "Al 0 -2.978 -2.876", "Os 0 -0.055 3", "Os 0 -3.051 3.001", "Os -3.086 -3.072 0", "Os -3.086 -0.033 0", "Os 3.086 -0.033 0", "Os 3.086 -3.072 0", "Al -1.471 -4.572 -1.194", "Al 1.471 -4.572 -1.194", "Al 1.471 1.467 -1.193", "Al -1.471 1.468 -1.194", "Al 1.546 1.518 1.527", "Al -1.546 1.518 1.527", "Al -1.546 -4.623 1.527", "Al 1.546 -4.623 1.527"]}, "run_times": ["r²SCAN relaxation of the perfect crystal (5 atoms): 32 s on 8 vCPUs (Intel Xeon).", "r²SCAN relaxations and nudged elastic band in the DFT code (124 atoms): 9,352 s on 16 vCPUs (Intel Xeon).", "r²SCAN single points along a jump, with their models in local orbitals, in the DFT code (124 atoms): 3,105 s on 32 vCPUs (AMD EPYC).", "PBEsol stresses of the perfect crystal, for its volume, in the DFT code (5 atoms): 23 s on 8 vCPUs (AMD EPYC).", "PBEsol single points along a jump, with their models in local orbitals, in the DFT code (124 atoms): 2,485 s on 32 vCPUs (Intel Xeon).", "RPBE stresses of the perfect crystal, for its volume, in the DFT code (5 atoms): 23 s on 8 vCPUs (AMD EPYC).", "RPBE single points along a jump, with their models in local orbitals, in the DFT code (124 atoms): 1,449 s on 32 vCPUs (Intel Xeon).", "LAK stresses of the perfect crystal, for its volume, in the DFT code (5 atoms): 58 s on 8 vCPUs (AMD EPYC).", "LAK single points along a jump, with their models in local orbitals, in the DFT code (124 atoms): 3,540 s on 32 vCPUs (Intel Xeon).", "r²SCAN residual resistivity in the DFT code (124 atoms): 235 s on 16 vCPUs (AMD EPYC)."]}